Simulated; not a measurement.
{"formula": "Sr6CuBi2", "space_group": "P-62m", "property": "electric field gradients and quadrupole couplings", "method": {"name": "r²SCAN+rVV10", "program": "dft", "known_error": "In our tests on 74 crystals, 83 quadrupole couplings of various elements lay typically 10% from the measured ones, and within 25% four times in five, though small ones can be far off."}, "notes": ["The gradients are for atoms at rest. Vzz is the tensor's principal value of largest size. A coupling is the size of eQVzz/h, for the isotope's tabulated quadrupole moment Q (Stone, IAEA, INDC(NDS)-0833, 2021, and for Bi arXiv:2503.19488). A site's number counts its element's sites in the structure's order. The gradients are calculated with harder PAW data than usual, which can change the gradients at elements other than Bi by about a tenth.", "Spin–orbit coupling is left out, which can move the gradients at and beside Bi. In our tests it moved some heavy elements' by next to nothing, and Bi's in Bi₂Se₃ by over half."], "caution": "Some of these results are doubtful; see the notes after them.", "structure": {"cell": {"a": 8.936, "c": 4.858}, "sites": [["Sr", "3f", 0.4129, 0, 0], ["Sr", "3g", 0.7527, 0, 0.5], ["Cu", "1a", 0, 0, 0], ["Bi", "2d", "1/3", "2/3", 0.5]], "relaxed_in": "r²SCAN+rVV10", "starting_structure": "a calculated one from the Alexandria database"}, "values": {"sites": {"Sr1": {"Vzz_1e21_V_per_m2": -1.97, "asymmetry": 0.93, "isotope": "87Sr", "quadrupole_coupling_size_MHz": 14.5, "highest_NQR_line_MHz": 2.24}, "Sr2": {"Vzz_1e21_V_per_m2": 3.12, "asymmetry": 0.32, "isotope": "87Sr", "quadrupole_coupling_size_MHz": 23.0, "highest_NQR_line_MHz": 3.81}, "Cu": {"Vzz_1e21_V_per_m2": 4.0, "asymmetry": 0.0, "isotope": "63Cu", "quadrupole_coupling_size_MHz": 21.3, "highest_NQR_line_MHz": 10.6}, "Bi": {"Vzz_1e21_V_per_m2": -0.69, "asymmetry": 0.0, "Vzz_axis": "along c", "isotope": "209Bi", "quadrupole_coupling_size_MHz": 7.0, "highest_NQR_line_MHz": 1.17}}}, "ground_state": {"method": "r²SCAN+rVV10", "program": "dft", "energy_above_hull_meV_per_atom": 86, "magnetic_order": "none"}, "notes_on_the_results": {"notes": ["At Bi, a coarser mesh of k-points changes the gradient by 8%.", "By Löwdin's projections, Bi's p orbital along the axis of Vzz holds 1.34 electrons, and the two across it 1.32 each on average. These counts move charge from anions to cations, so they compare only between sites with like neighbours, and to about 0.03 electron. In our tests an imbalance of under 0.2 electron followed the gradient poorly.", "At Sr1, Sr2 and Cu, a coarser mesh of k-points may change the gradient by up to a quarter, or by 0.04 × 10²¹ V/m² where it is small.", "Where the asymmetry is near 1, Vzz's sign and axis say little.", "The remaining notes are on the crystal's structure and ground state.", "No moments are counted, by the atomic spheres and the net moment, but the run that gives the ground state's energy is spin-polarised, which the real crystal may not be. Its spin density's absolute value adds up to 0.15 μB per atom. Other results here may be for a state without spin."]}, "run_times": {"this_property": ["r²SCAN+rVV10 single point with electric field gradients, 2 runs (9 atoms, 800 eV cutoff): 50 s (637 k-points) and 88 s (1,377 k-points) on 16 vCPUs (AMD EPYC).", "r²SCAN+rVV10 single point, 2 runs (9 atoms, 360 k-points, spin-polarised): 77 to 83 s each on 16 vCPUs (AMD EPYC).", "Together these used 79 vCPU-minutes."]}}